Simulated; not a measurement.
{"formula": "Rb2SeO4", "space_group": "Pnma", "property": "lattice thermal conductivity", "of": {"temperature_K": 300}, "method": {"name": "the phonons' Boltzmann equation with three-phonon, four-phonon and isotope scattering, and wave-like tunnelling between branches, on forces from r²SCAN", "program": "The DFT code, phono3py 4.13 and FourPhonon 1.3, with our own scripts for the force constants", "known_error": "In our tests near 300 K, some in PBEsol, crystals that were too anharmonic for this method or had imaginary modes came out at 0.3 to 4 times the measured value."}, "notes": ["An element's sites are numbered in the order in which the structure lists them.", "Wavevectors q are in the reciprocal axes of the conventional cell.", "The remaining notes are on the crystal's structure and ground state.", "The gap in r²SCAN is typically 20 to 30% too narrow, by our tests."], "caution": "Some of these results are doubtful; see the notes after them.", "structure": {"cell": {"a": 7.99, "b": 6.145, "c": 10.8}, "sites": [["Rb", "4c", 0.0107, 0.25, 0.2038], ["Rb", "4c", 0.3304, 0.25, 0.9111], ["Se", "4c", 0.2702, 0.25, 0.5791], ["O", "4c", 0.2001, 0.25, 0.435], ["O", "4c", 0.4759, 0.25, 0.5826], ["O", "8d", 0.1979, 0.0308, 0.6494]], "relaxed_in": "r²SCAN", "starting_structure": "a measured one from the Crystallography Open Database"}, "values": {"conductivity_W_per_m_K": null}, "ground_state": {"method": "r²SCAN", "program": "dft", "energy_above_hull_meV_per_atom": 0, "magnetic_order": "none"}, "notes_on_the_results": {"notes": ["The conductivity isn't settled, since the calculation gives its phonons a mean width of 27.5% of their frequencies, counting none as over 100%, which is too wide for the method, whose limit is 8%. That width may be the method's error, since the crystal has stiff bonds, with phonons up to 907 cm⁻¹, and where such bonds swing, as in a molecular ion, this method can overstate four-phonon scattering. Without four-phonon scattering, whose calculated rates are unsure once they are so high, the mean width would be 4.2%. The fitted force constants give no imaginary phonon.", "The solution itself came to 0.43 W/(m K), as a mean over directions. That and the figures below may be far off, and count as no values. In our tests, crystals that were too anharmonic mostly came out at 0.4 to 0.9 times their measured conductivities, but CuI at 4 times. The force constants were fitted to the forces in 50 randomly displaced supercells, with Born charges found by perturbation theory with r²SCAN.", "By direction, the solution came to 0.46 W/(m K) along a, 0.44 along b and 0.40 along c.", "The heat capacity is 1.75 MJ/(m³ K). In displacements as large as classical thermal motion's, the cubic forces are 19% of the harmonic ones. The strongest bonds set that figure, which says little of a loosely held atom. Over all the modes, most of which carry little heat, the phonons' widths are on average 27.5% of their frequencies, and would be 4.2% without four-phonon scattering. Four-phonon collisions make 54% of the scattering of those that carry the heat.", "Half of the heat is carried by phonons below 32 cm⁻¹, and nine tenths below 323, in a spectrum that reaches 907 and whose widest gap runs from 429 to 836. Half is carried by free paths of over 1.7 nm, in modes that hold 0.78% of the heat capacity. Half is carried by phonons that are faster than 1.7 km/s, and half by those that live longer than 1.1 ps. These medians follow whichever modes still carry the heat, so more scattering can raise them.", "By frequency, in steps of 50 cm⁻¹ from zero, the shares of the heat are 70, 14, 5, 0, 0, 0, 2, 1 and 6%, with 1% above 450. By branch, counted from the lowest at each wavevector, the first 6 carry 18, 33, 12, 5, 3 and 1%, and the other 78 together 28%.", "These are the 8 modes with the largest shares of the heat on this mesh of 175 wavevectors, each with its number of equivalent wavevectors, its frequency, speed and lifetime, and their joint share: branch 2 at q = (1/5, 0, 0), ×2, 16 cm⁻¹, 1.9 km/s, 9.3 ps, 5.7%; branch 2 at q = (0, 0, 1/5), ×2, 12 cm⁻¹, 1.9 km/s, 13 ps, 5.2%; branch 3 at q = (0, 0, 1/5), ×2, 21 cm⁻¹, 3.4 km/s, 3.5 ps, 4.3%; branch 2 at q = (1/5, 0, 1/5), ×4, 21 cm⁻¹, 1.9 km/s, 3.6 ps, 3.3%; branch 2 at q = (0, 1/7, 0), ×2, 15 cm⁻¹, 1.9 km/s, 5.2 ps, 2.8%; branch 2 at q = (1/5, 1/7, 1/5), ×8, 25 cm⁻¹, 1.8 km/s, 1.7 ps, 2.6%; branch 2 at q = (0, 1/7, 1/5), ×4, 19 cm⁻¹, 1.8 km/s, 3.2 ps, 2.6%; branch 3 at q = (1/5, 0, 0), ×2, 30 cm⁻¹, 3.4 km/s, 1.2 ps, 2.4%. The modes nearest Γ also stand for the longer waves that the mesh misses, so their shares, and those of the lowest frequencies, depend on the mesh. The four-phonon rates are sampled at random, so the lifetime and share of a mode that is scattered mostly that way can be far off.", "It would be 55% higher without four-phonon scattering, the same with one isotope of each element, and the same by relaxation times. Tunnelling between modes gives 74% of it, or 0.32 W/(m K), which is left out of the shares of the heat above. Our own correction for the longest sound waves, which phono3py's mesh samples poorly, gives 4% of the conductivity. In grains of 100 nm, whose walls scatter every phonon, it is 0.43 W/(m K), or 100% as much. That includes 0.32 W/(m K) of tunnelling, which was calculated again with the walls' scattering added to the modes' widths. Of the heat in those grains, tunnelling aside, half is carried below 34 cm⁻¹ and nine tenths below 327, and the lowest three branches carry 61%. With tunnelling, the conductivity within such a grain is 0.46 W/(m K) along a, 0.43 along b and 0.39 along c. Tunnelling isn't calculated again for the mean values without four-phonon scattering and with one isotope of each element, but is held at 0.32 W/(m K).", "By the fitted force constants, the lowest optical mode at Γ is 32 cm⁻¹, moving the atoms mostly along b, with 44% of its kinetic energy on O (29% on O2 and 14% on O3), 39% on Rb (21% on Rb2 and 17% on Rb1) and 17% on Se; and the lowest mode of the waves that double the cell, at q = (0, 0, 1/2), is 21 cm⁻¹, moving the atoms mostly along b, with 48% of its kinetic energy on Rb (25% on Rb2 and 23% on Rb1), 28% on O (12% on O2 and 12% on O3) and 25% on Se. Under 40 cm⁻¹ the fit can be off by tens of cm⁻¹, and can hide a weak instability. A mode can be low because its atoms are heavy, so these shares needn't show which atom is held most loosely.", "At 300 K its phonons are strongly damped. Heat then also shifts their frequencies, which is left out, and can change the value by a third or more. The widths and the four-phonon share may be too high, and the conductivity too low, since the crystal has stiff bonds, with phonons up to 907 cm⁻¹, and where such bonds swing, as in a molecular ion, this method can overstate four-phonon scattering.", "A separate calculation of its harmonic spectrum, by frozen waves, found no imaginary mode at its own wavevectors.", "The remaining notes are on the crystal's structure and ground state.", "Learned potentials relaxed some other structures of this formula and put them higher, and DFT didn't calculate them, so one may still be lower."]}, "run_times": {"this_property": ["Drawing of randomly displaced supercells: 2 s on 4 vCPUs (AMD EPYC).", "r²SCAN single point, 25 runs: from 26 s (84 atoms, 2 k-points) to 3.8 min (140 atoms, 6 k-points) on 4 vCPUs, summing to 33 min.", "r²SCAN single point, 24 runs: from 6 s (84 atoms, 2 k-points) to 26 s (140 atoms, 4 k-points) on 16 vCPUs, summing to 5.1 min.", "r²SCAN single point, 5 runs (4 k-points): from 3 s (112 atoms) to 3 s (140 atoms) on one H100 GPU, summing to 16 s.", "r²SCAN DFPT permittivity and Born charges with their ground state (28 atoms, 24 k-points, further k-points of its own for the field's response): 67 s on 4 vCPUs (Intel Xeon Platinum 8259CL).", "phono3py and FourPhonon, phonon Boltzmann transport with three-phonon scattering and randomly sampled four-phonon processes, after a fit of force constants to given forces (28 atoms, 175 three-phonon q-points): 6.7 min on 16 vCPUs (AMD EPYC).", "Together these used 5.4 vCPU-hours and 16 s of an H100."]}}